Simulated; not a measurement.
{"formula": "Sr6Co3FeO12", "space_group": "C2", "property": "relaxed structure and formation energy", "method": {"name": "r²SCAN+U (U = 2.3 eV on Co and 2.5 eV on Fe)", "program": "dft", "known_error": "On oxides and halides with a U in our tests, it missed measured formation enthalpies by 0.03 eV per atom and volumes by 1% on average. Its competing phases and elements may have used any of our builds. Put on one zero, their energies agreed within 0.13 meV per atom in nine of ten, but about one magnetic run in fifty ended in another state."}, "notes": ["A learned potential took the relaxation's first steps, and DFT finished it. No distortion of lower symmetry was looked for, except any that an order of spins or orbitals brings, so the crystal may be unstable against one.", "The hull is built from a list of measured and predicted phases of these elements, in the same method. Most of those were relaxed by a learned potential and then loosely by DFT, which in a few left the potential's cell as it was.", "The energies of the metals with a U, and of O₂, F₂ and Cl₂, each have a shift that is fitted to measured formation enthalpies.", "A label such as Sr1 counts that element's sites, in the structure's order.", "The formation energy is relative to fcc Sr (ferromagnetic in r²SCAN, unlike the real metal; the moments lower that metal by about 8 meV per Sr atom), Co's fitted energy, Fe's fitted energy and O₂'s fitted energy.", "In our tests on oxides, the gap in r²SCAN with a U missed measured ones by 0.5 eV on average, and was about as often too wide as too narrow.", "r²SCAN+U can choose the wrong magnetic order, or give one to a crystal that really has none.", "With a U, an order of the d orbitals can distort a crystal far more than it really does."], "caution": "Some of these results are doubtful; see the notes after them.", "values": {"formation_energy_eV_per_atom": -2.309, "energy_above_hull_meV_per_atom": 52, "band_gap_eV": 1.16, "gap_is_direct": false, "least_direct_gap_eV": 1.36, "density_g_per_cm3": 5.5, "volume_Å3_per_atom": 13.04, "magnetic_order": "ferromagnetic", "kind_of_order_is_decided_in_this_method": false, "net_moment_μB_per_formula_unit": 13.0, "dimensions_of_bonding": 3, "is_polar": true, "nearest_neighbours_Å": {"Co–O": 1.87, "Fe–O": 1.97, "Sr–O": 2.44}, "neighbours": {"Sr1, Sr2, Sr3 and Sr4": "8 O at 2.44 to 2.72 Å", "Co1": "6 O (2 at 1.91, 2 at 2.17 and 2 at 2.24 Å, the nearest two 128° apart) [distorted CoO₆ trigonal prism]", "Co2": "6 O at 1.87 to 2.16 Å [CoO₆ octahedron, uneven bonds, angles 81 to 99°]", "Fe": "6 O (2 at 1.97, 2 at 2.10 and 2 at 2.24 Å) [distorted FeO₆ trigonal prism]", "O1 and O3": "1 Fe at 1.97 to 2.10 Å, 1 Co at 1.97 to 2.15 Å (Fe–O–Co 82 to 83°) and 4 Sr at 2.44 to 2.72 Å", "O2 and O6": "2 Co (1 at 1.87 to 1.91 and 1 at 2.16 to 2.24 Å) and 4 Sr at 2.46 to 2.71 Å", "O4": "2 Co at 1.95 and 2.17 Å (82° apart) and 4 Sr at 2.50 to 2.69 Å", "O5": "1 Co at 1.88 Å, 1 Fe at 2.24 Å and 4 Sr (1 at 2.49, 2 at 2.62 and 1 at 2.67 Å)"}, "shortest_distances_of_other_pairs_Å": {"Co–Fe": 2.7, "Co–Co": 2.71, "Sr–Co": 3.12, "Sr–Sr": 3.43, "Sr–Fe": 3.46}, "lowest_mixture_of_other_formulas": [{"formula": "Sr3Co2O6", "space_group": "R-3c", "share_of_atoms": 0.75, "formation_energy_eV_per_atom": -2.286, "structure_is_from": "the Materials Project"}, {"formula": "Sr3Fe2O6", "space_group": "I4/mmm", "share_of_atoms": 0.25, "formation_energy_eV_per_atom": -2.55, "structure_is_from": "the Materials Project"}], "energy_above_that_mixture_meV_per_atom": 44}, "structure": {"cell": {"a": 9.361, "b": 9.589, "c": 6.425, "beta": 95.77}, "sites": [["Sr", "2a", 0, 0, 0], ["Sr", "2b", 0, 0.2367, 0.5], ["Sr", "4c", 0.1841, 0.5537, 0.6312], ["Sr", "4c", 0.1844, 0.682, 0.1302], ["Co", "2a", 0, 0.3767, 0], ["Co", "4c", 0.2494, 0.866, 0.7507], ["Fe", "2b", 0, 0.8656, 0.5], ["O", "4c", 0.0442, 0.7689, 0.7689], ["O", "4c", 0.0447, 0.4646, 0.2655], ["O", "4c", 0.127, 0.0235, 0.649], ["O", "4c", 0.1271, 0.2104, 0.1557], ["O", "4c", 0.2279, 0.8056, 0.4712], ["O", "4c", 0.2303, 0.4284, 0.9722]], "relaxed_in": "r²SCAN+U (U = 2.3 eV on Co and 2.5 eV on Fe)", "before_relaxation": {"source": "a guess, made by putting other elements into another crystal's structure, and relaxing or resizing it with learned potentials", "space_group": "R32", "cell": {"a": 9.526, "c": 10.584}, "sites": [["Sr", "9d", 0.3674, 0, 0], ["Sr", "9e", 0.6295, 0, 0.5], ["Co", "3a", 0, 0, 0], ["Co", "6c", 0, 0, 0.2518], ["Fe", "3b", 0, 0, 0.5], ["O", "18f", 0.0192, 0.8531, 0.6339], ["O", "18f", 0.0203, 0.164, 0.1353]]}}, "notes_on_the_results": {"notes": ["Another state ties with parallel spins, which are shown by convention.", "In a separate calculation of its elastic constants at 0 K, a strain lowered the structure's energy, so it came out mechanically unstable. These values are for it undistorted.", "The crystal's relaxation began in space group R32 with 22 atoms in the primitive cell, and didn't keep that symmetry.", "Through their 8 O, Sr1 and Sr3 each share faces with 4 Sr and 2 Co, edges with 4 Sr, 1 Co and 2 Fe, and corners with 4 Sr and 4 Co. Through their 8 O, Sr2 and Sr4 each share faces with 4 Sr and 2 Co, edges with 4 Sr, 2 Co and 1 Fe, and corners with 4 Sr, 2 Co and 2 Fe. Through its 6 O, Co1 shares faces with 2 Co, edges with 9 Sr, and corners with 6 Sr. Through its 6 O, Co2 shares faces with 6 Sr, 1 Co and 1 Fe, and corners with 6 Sr. Through its 6 O, Fe shares faces with 2 Co, edges with 9 Sr, and corners with 6 Sr.", "The crystal lies 52 meV per atom above another structure of this formula, one built by analogy with a form of Ca₆Co₃FeO₁₂, in space group R32. That structure has a formation energy of −2.360 eV per atom and 12.7 Å³ per atom, and is listed with 22 atoms in its primitive cell. On its own mesh of k-points, that structure's gap is 1.5 eV in r²SCAN+U (a full calculation may find another magnetic order, and a gap that differs by about 1 eV).", "The magnetic order is undecided, since the lowest states are too close to rank with confidence.", "The gap depends on the order: in r²SCAN+U and on the same k-points, another state, with opposed spins and no net moment, has a gap that is 0.10 eV wider.", "Occupations of the d shells' natural orbitals, out of 1 for each spin, with U = 2.3 eV on Co and 2.5 eV on Fe: Co1, majority 1.00 × 3, 0.99 × 2 and minority 0.99, 0.39, 0.34, 0.14, 0.13; Co2, majority 1.00 × 3, 0.99, 0.56 and minority 0.99, 0.97, 0.34, 0.21, 0.12; Fe, majority 1.00 × 3, 0.99 × 2 and minority 0.26, 0.24, 0.15, 0.11, 0.10.", "The electrons with a U may settle in several states, and this is the lowest that a search found in this cell. The orbitals with a U have less symmetry than the starting structure, and the atoms were free to follow.", "The band gap runs from the top of the valence bands at the zone-boundary point k = (0, 1, 0) in the majority spin to the bottom of the conduction bands at the zone-boundary point k = (0, 1, 0) in the other. The least direct gap within one spin lies at the zone-boundary point k = (0, 1, 0). Here k is in the reciprocal axes of the conventional cell."]}, "run_times": {"relaxation_and_ground_state": ["The learned potential PET-OMat, first guess at the structure, which DFT may not use (22 atoms): 9 s on 4 vCPUs (AMD EPYC).", "r²SCAN+U single point, 17 runs (22 atoms): from 18 s (24 k-points, light settings) to 4.6 min (54 k-points, spin-polarised) on 4 vCPUs (AMD EPYC), summing to 23 min.", "r²SCAN+U single point, 12 runs (spin-polarised): from 17 s (22 atoms, 24 k-points, light settings) to 3.3 min (44 atoms, 72 k-points) on 16 vCPUs (AMD EPYC), summing to 9.0 min.", "r²SCAN+U search for the lowest filling of the orbitals, 3 runs (22 atoms, spin-polarised, light settings): from 42 s (12 k-points) to 16 min (3×3×3 k-mesh) on 4 vCPUs (AMD EPYC), summing to 33 min.", "r²SCAN+U relaxation, 5 runs (22 atoms): from 19 s (36 k-points, 7 steps) to 1.9 min (80 k-points, spin-polarised, 11 steps) on 16 vCPUs (AMD EPYC), summing to 4.8 min.", "r²SCAN+U single point with band energies, 2 runs (22 atoms, 144 k-points, spin-polarised): 40 s (bands at 5 k-points) and 67 s (bands at 75 k-points) on 16 vCPUs (AMD EPYC).", "Together these used 7.9 vCPU-hours."]}}